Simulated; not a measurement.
{"formula": "CsCdIrBr6", "space_group": "P312", "property": "orbital make-up of the electronic states", "method": {"name": "r²SCAN+rVV10, with Löwdin's projections of the states", "program": "our DFT code", "known_error": "In our tests on 61 crystals, our DFT code and VASP agreed within 0.05 eV on a centre and 1 point on a share nine times in ten, but another choice of orbitals often changes a share by 10 to 60% of itself, and typically moves a centre by 0.1 eV, or by 0.3 for an early metal's d and 0.7 for a metal's p."}, "notes": ["Our DFT code projects the states on free atoms' orbitals, made orthogonal by Löwdin's method, and our own script averages over energy, so counts and shares are approximate.", "A shell's centre is the mean energy of the middle 80% of its filled states, over all its element's atoms, and its marks are the means around their 10% and 90% points. Its count includes its share of the bonds, so a formally empty shell has one too.", "In our tests against measurement (in arXiv:1505.05245 and arXiv:2007.11150), r²SCAN put the d states of Zn and Cd 1.6 to 3.2 eV too high.", "Energies are from the valence-band top, and states are counted down to −12 eV, or −17 for Cs 5p, Cd 4d and Br 4p. A shell may have gaps between its marks, so its centre is a mean and needn't be a level. Weight in a distant band can pull a mark far out, and the centre too.", "The shares of the highest filled and the lowest empty state are means over any states that are degenerate with them. Those within 0.3 eV can differ, since a flatter band nearby can outweigh that state.", "The rest of the states lies in shells that aren't named, such as most elements' outer s, or in no orbital, as between the atoms. Most metals' empty p shells aren't projected on, so their neighbours' counts and shares take in part of that weight.", "The empty d shell of Cs isn't projected on, so the other atoms' shares take in part of that weight.", "These states are calculated without spin–orbit coupling, which would split Br 4p, Cs 5p and Ir 5d.", "The remaining notes are on the crystal's structure and ground state.", "In our tests on compounds of Rh, Ir, Pd, Pt or Au with oxygen or a halogen, the gap in r²SCAN+rVV10 was typically 30 to 50% narrower than HSE06's, which may itself be too wide.", "With spin–orbit coupling a gap in r²SCAN+rVV10 is usually too narrow, so it needn't be nearer the real one than the gap without."], "values": {"filled_shells": {"Cs 5p": {"electrons_per_atom": 6.0, "centre_eV": -7.72, "lower_mark_eV": -7.8, "upper_mark_eV": -7.5}, "Cd 4d": {"electrons_per_atom": 10.0, "centre_eV": -7.75, "lower_mark_eV": -7.9, "upper_mark_eV": -7.5}, "Ir 5d": {"electrons_per_atom": 7.6, "centre_eV": -2.0, "lower_mark_eV": -4.3, "upper_mark_eV": -0.1}, "Br 4p": {"electrons_per_atom": 5.4, "centre_eV": -2.46, "lower_mark_eV": -4.5, "upper_mark_eV": -0.8}}, "shares_within_0.3_eV_of_the_valence_band_top_percent": {"Ir 5d": 58, "Br 4p": 39, "the rest": 2}, "shares_within_0.3_eV_of_the_conduction_band_bottom_percent": {"Ir 5d": 49, "Br 4p": 42, "the rest": 9}, "shares_of_the_highest_filled_state_percent": {"Ir 5d": 58, "Br 4p": 41, "the rest": 1}, "shares_of_the_lowest_empty_state_percent": {"Ir 5d": 49, "Br 4p": 38, "the rest": 13}}, "structure": {"cell": {"a": 6.804, "c": 8.066}, "sites": [["Cs", "1a", 0, 0, 0], ["Cd", "1d", "1/3", "2/3", 0.5], ["Ir", "1f", "2/3", "1/3", 0.5], ["Br", "6l", 0.3746, 0.0307, 0.6808]], "relaxed_in": "r²SCAN+rVV10", "starting_structure": "a calculated one from the Alexandria database"}, "ground_state": {"method": "r²SCAN+rVV10", "program": "our DFT code", "energy_above_hull_meV_per_atom": 61, "magnetic_order": "none"}, "notes_on_the_results": {"notes": ["The highest energy at which Cs 5p holds most of the states is −7.60 eV, and the next band begins 2.30 eV above that."]}, "run_times": {"this_property": ["Our DFT code, r²SCAN+rVV10 single point with density of states (9 atoms, 75 k-points, 700-point k-mesh for the density of states): 47 s on 16 vCPUs (Intel Xeon)."]}}